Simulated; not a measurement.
{"formula": "Li4BeO3", "space_group": "Cc", "property": "effective masses", "method": {"name": "r²SCAN without spin–orbit coupling or phonons, as the bare bands' conductivity masses, averaged over each edge's carriers at 300 K", "program": "The DFT code and BoltzTraP2 26.3.1", "known_error": "We have no test on bands as narrow as its holes', whose masses depend strongly on the functional, and whose real carriers often hop as small polarons, while in our tests the electrons' masses of 12 semiconductors were 8% off HSE06's."}, "notes": ["A carrier's mass is the harmonic mean over directions.", "The distance to the next band is the least at one k-point, among the states within 0.1 eV of the edge.", "Coordinates of k are in the reciprocal axes of the conventional cell.", "The remaining notes are on the crystal's structure and ground state.", "Another structure of this formula, one from our own calculations in space group P-1, lies 24 meV per atom below the crystal.", "The gap in r²SCAN is typically 20 to 30% too narrow, by our tests."], "structure": {"cell": {"a": 9.499, "b": 4.715, "c": 6.647, "beta": 112.78}, "sites": [["Li", "4a", 0, 0.1498, 0], ["Li", "4a", 0.0825, 0.2703, 0.714], ["Li", "4a", 0.2143, 0.1982, 0.4601], ["Li", "4a", 0.4096, 0.1663, 0.8197], ["Be", "4a", 0.2489, 0.3357, 0.119], ["O", "4a", 0.0969, 0.4906, 0.9754], ["O", "4a", 0.2264, 0.0381, 0.2018], ["O", "4a", 0.4035, 0.4831, 0.1707]], "relaxed_in": "r²SCAN", "starting_structure": "a calculated one from the Alexandria database"}, "values": {"electron_mass_mₑ": 0.66, "electron_masses_by_direction_mₑ": {"at 3° from c": 0.51, "along b": 0.75, "at 3° from the normal to the bc plane": 0.79}, "electron_density_of_states_mass_mₑ": 0.66, "effective_density_of_conduction_states_at_300_K_per_cm3": 1.3e+19, "conduction_bottom_at": "Γ", "distance_to_the_next_conduction_band_eV": 0.9, "hole_mass_mₑ": 8.1, "hole_masses_by_direction_mₑ": {"along b": 5.2, "at 9° from the normal to the bc plane": 6.5, "at 9° from c": 46}, "hole_density_of_states_mass_mₑ": 17, "effective_density_of_valence_states_at_300_K_per_cm3": 1.8e+21, "valence_top_at": "zone-boundary point k = (0.5, 0.5, 0)", "distance_to_the_next_valence_band_eV": 0.0}, "ground_state": {"method": "r²SCAN", "program": "dft", "energy_above_hull_meV_per_atom": 29, "magnetic_order": "none"}, "run_times": {"this_property": ["r²SCAN single point with band energies, 5 runs (16 atoms, 72 k-points): from 6 s (bands at 300 k-points) to 12 s (bands at 320 k-points) on 16 vCPUs (AMD EPYC), summing to 44 s.", "r²SCAN single point with band energies (16 atoms, 72 k-points, bands at 1 k-point): 7 s on 4 vCPUs (AMD EPYC).", "BoltzTraP2, band interpolation and Boltzmann transport (16 atoms, 4 bands, 631 irreducible k-points): 10 s on 4 vCPUs (Intel Xeon).", "Together these used 13 vCPU-minutes."]}}